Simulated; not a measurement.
{"material": "Cmcm SrSn(010) on P4₂/mnm MoO₂(100)", "family": "joints between two conductors", "design": {"substrate": "MoO2 P4_2/mnm", "film": "SrSn", "fit": 1}, "method": "One abrupt interface between two stoichiometric slabs in vacuum, at 0 K, with the film strained to the substrate. Indices are on the axes of each space group's standard setting. Each crystal was relaxed beforehand in r²SCAN+rVV10 in VASP. The learned potential PET-MAD ranked its faces and endings, and with D3 chose the arrangement, and but for magnetic metals and some other magnets set the film's thinning and inner displacements and each slab's far face, which DFT holds as they are. r²SCAN+rVV10 in our DFT code (PAW, 480 eV, dipole correction) relaxed up to 6 Å on each side of the interface, and the same atoms of each slab alone, for up to three pairs of endings. The values are those of the pair with the highest work of separation less the cost of its two cuts, which is the potential's less what the bare slabs gain in DFT.", "check_against_measurements": {"summary": "The works were compared with published values for 30 pairs. The 6 pairs of solid elements, whose values rest on estimated surface energies, were 0.27 J/m² off (root mean square), but the 24 of a metal on a carbide, nitride or boride, mostly measured as liquid drops and then raised by 28% (the median by which the solid metals' calculated surface energies exceed their liquids' measured surface tensions), were 1.3 J/m² too high on average, and their differences hardly beat predicting none (1.15 against 1.26 J/m²). The work functions of 41 faces, nearly all of elements, were 0.31 eV off, and 0.11 eV too low on average. Works between other compounds, and the distance, are unchecked. About a fifth of the library was added after this comparison: most of its magnets, ordered alloys and semimetals, every crystal of over 24 atoms, and those with Pr, Nd or a noble gas.", "properties": {"work of separation": {"bar": "missed, with an error in a change of 1.18 J/m², against a bar of 0.45 and 1.44 for predicting no change", "least_change_taken_as_resolved": "1.45 J/m²"}, "contact potential": {"bar": "missed, with an error in a change of 0.41 eV, against a bar of 0.30 and 0.82 for predicting no change", "least_change_taken_as_resolved": "0.45 eV"}}}, "warnings": ["MoO₂ is taken to have no magnetic order, and so has no spin here, whether or not r²SCAN would give it a moment.", "Nothing tests how far the two crystals would react in time, or whether this interface could be grown. Other faces, endings or oxygen contents can give very different values."], "substrate": {"formula": "MoO2", "space_group": "P4_2/mnm", "lattice_lengths_A": [4.912, 4.912, 2.706], "face": "(100)", "cells_in_the_ending": 1, "outer_planes_before_relaxing": "O, Mo at 1.1 Å, O at 2.1 Å, O at 2.5 Å", "on_the_relaxed_bare_face": "each element's outermost atom lies at a depth of 0.0 Å for O and 1.4 Å for Mo", "bare_work_function_eV": 6.12}, "film": {"formula": "SrSn", "space_group": "Cmcm", "lattice_lengths_A": [5.071, 12.067, 4.5], "face": "(010)", "cells_in_the_ending": 1, "outer_planes_before_relaxing": "Sr, Sn at 0.7 Å, Sn at 2.6 Å", "on_the_relaxed_bare_face": "each element's outermost atom lies at a depth of 0.0 Å for Sr and 0.6 Å for Sn", "note": "The lattice lengths are the unstrained crystal's, and the bare levels the strained film's.", "bare_work_function_eV": 2.14}, "fit": "3 cells of SrSn(010) on 5 of MoO₂(100), with [100] along [010], in 66.5 Å² and 99 atoms; the film is strained by +0.2% and −3.1% in the plane and +0.8% along its normal", "values": {"work_of_separation_J_per_m2": 1.56, "shortest_distance_across_A": 2.32, "contact_potential_eV": -3.98}, "standard_errors": {}, "definitions": {"work_of_separation_J_per_m2": "The energy to part the interface into two relaxed slabs, with the film still strained.", "shortest_distance_across_A": "The shortest distance between an atom of the substrate and one of the film.", "contact_potential_eV": "The film's work function less the substrate's, on the bare faces that join."}, "search": ["the learned potential PET-MAD, with D3's dispersion, relaxed 32 placings, and has a work of separation of 1.37 J/m² for this one", "MoO₂ ends, before relaxing and in one cell of its face, in O, Mo at 1.1 Å, O at 2.1 Å, O at 2.5 Å", "SrSn ends, before relaxing and in one cell of its face, in Sr, Sn at 0.7 Å, Sn at 2.6 Å"], "other_endings": [], "bonding": "shortest distance across 2.32 Å (Sr–O, the film's atom first); contacts within 1.17 times their covalent radii and 0.7 Å of both atoms' shortest: Sr–O 7.5 per nm² at 2.32–2.80 Å", "structure": {"cell_A": [[0.0, 4.912, 0.0], [-13.528, 0.0, 0.0], [0.0, 0.0, 38.4]], "symbols": "O Mo O O Mo O O Mo O O Mo O O Mo O O Mo O O Mo O O Mo O O Mo O O Mo O O Mo O O Mo O O Mo O O Mo O O Mo O O Mo O O Mo O O Mo O O Mo O O Mo O O Mo O O Mo O O Mo O O Mo O O Mo O Sr Sn Sn Sr Sr Sn Sn Sr Sr Sn Sn Sr Sr Sn Sn Sr Sr Sn Sn Sr Sr Sn Sn Sr", "substrate_atoms": 75, "positions_from_the_learned_potential_A": [[-9.48, 0.17, 7.14], [-10.83, 0.02, 8.48], [-9.47, 3.78, 9.36], [-10.82, 1.4, 9.73], [-9.47, 2.44, 10.9], [-10.82, 3.53, 11.9], [-9.47, 1.07, 12.23], [-10.82, 0.0, 13.32], [-9.46, 3.84, 14.37], [-10.83, 1.41, 14.78], [-9.36, 2.48, 15.72], [-10.79, 3.5, 16.86], [-9.45, 1.2, 17.31], [-10.7, 4.85, 18.1], [-9.49, 4.75, 19.62], [-6.77, 0.17, 7.14], [-8.12, 0.02, 8.48], [-6.77, 3.78, 9.36], [-8.12, 1.4, 9.73], [-6.77, 2.44, 10.9], [-8.12, 3.53, 11.9], [-6.76, 1.07, 12.23], [-8.12, 0.0, 13.32], [-6.77, 3.84, 14.37], [-8.11, 1.34, 14.69], [-6.87, 2.48, 15.72], [-8.12, 3.59, 16.86], [-6.78, 1.2, 17.31], [-8.11, 0.01, 18.18], [-6.74, 4.75, 19.62], [-4.06, 0.17, 7.14], [-5.42, 0.02, 8.48], [-4.06, 3.78, 9.36], [-5.41, 1.4, 9.73], [-4.06, 2.44, 10.9], [-5.41, 3.53, 11.9], [-4.06, 1.07, 12.23], [-5.41, 0.0, 13.32], [-4.05, 3.83, 14.41], [-5.4, 1.41, 14.78], [-3.97, 2.46, 15.74], [-5.44, 3.5, 16.86], [-4.06, 1.07, 17.28], [-5.53, 4.85, 18.1], [-4.09, 4.46, 19.41], [-1.36, 0.17, 7.14], [-2.71, 0.02, 8.48], [-1.35, 3.78, 9.36], [-2.71, 1.4, 9.73], [-1.35, 2.44, 10.9], [-2.71, 3.53, 11.9], [-1.35, 1.07, 12.23], [-2.71, 0.0, 13.32], [-1.35, 3.84, 14.37], [-2.7, 1.36, 14.72], [-1.35, 2.48, 15.72], [-2.67, 3.55, 16.91], [-1.35, 1.21, 17.32], [-2.6, 4.89, 18.17], [-1.35, 4.77, 19.71], [-12.18, 0.17, 7.14], [-0.0, 0.02, 8.48], [-12.18, 3.78, 9.36], [-13.53, 1.4, 9.73], [-12.18, 2.44, 10.9], [-0.0, 3.53, 11.9], [-12.18, 1.07, 12.23], [0.0, 0.0, 13.32], [-12.18, 3.83, 14.41], [-0.01, 1.36, 14.72], [-12.26, 2.45, 15.74], [-0.03, 3.55, 16.91], [-12.17, 1.07, 17.28], [-0.1, 4.89, 18.17], [-12.14, 4.47, 19.41], [-1.38, 2.13, 31.26], [-3.63, 4.58, 30.7], [-1.38, 4.59, 28.76], [-3.64, 2.13, 28.03], [-1.38, 4.59, 25.3], [-3.65, 2.14, 24.64], [-1.38, 2.13, 22.85], [-3.5, 4.58, 21.67], [-5.89, 2.13, 31.26], [-8.14, 4.58, 30.7], [-5.89, 4.59, 28.76], [-8.15, 2.13, 28.03], [-5.9, 4.59, 25.26], [-8.15, 2.13, 24.56], [-5.85, 2.14, 22.75], [-8.13, 4.59, 21.64], [-10.4, 2.13, 31.26], [-12.65, 4.58, 30.7], [-10.4, 4.59, 28.76], [-12.66, 2.13, 28.03], [-10.39, 4.59, 25.25], [-12.64, 2.14, 24.63], [-10.44, 2.14, 22.74], [-12.81, 4.58, 21.66]], "relaxed_positions_A": [[-9.48, 0.17, 7.14], [-10.83, 0.02, 8.48], [-9.47, 3.78, 9.36], [-10.82, 1.4, 9.73], [-9.47, 2.44, 10.9], [-10.82, 3.53, 11.9], [-9.47, 1.07, 12.23], [-10.82, 0.0, 13.32], [-9.47, 3.81, 14.38], [-10.84, 1.35, 14.75], [-9.5, 2.48, 15.73], [-10.84, 3.58, 16.88], [-9.47, 1.24, 17.36], [-10.82, 4.92, 18.12], [-9.46, 4.66, 19.52], [-6.77, 0.17, 7.14], [-8.12, 0.02, 8.48], [-6.77, 3.78, 9.36], [-8.12, 1.4, 9.73], [-6.77, 2.44, 10.9], [-8.12, 3.53, 11.9], [-6.76, 1.07, 12.23], [-8.12, 0.0, 13.32], [-6.76, 3.81, 14.37], [-8.11, 1.36, 14.76], [-6.69, 2.47, 15.73], [-8.1, 3.56, 16.85], [-6.76, 1.24, 17.38], [-8.12, -0.0, 18.09], [-6.81, 4.68, 19.55], [-4.06, 0.17, 7.14], [-5.42, 0.02, 8.48], [-4.06, 3.78, 9.36], [-5.41, 1.4, 9.73], [-4.06, 2.44, 10.9], [-5.41, 3.53, 11.9], [-4.06, 1.07, 12.23], [-5.41, 0.0, 13.32], [-4.06, 3.82, 14.38], [-5.41, 1.32, 14.73], [-4.14, 2.48, 15.75], [-5.42, 3.61, 16.9], [-4.06, 1.22, 17.38], [-5.42, 4.93, 18.16], [-4.05, 4.68, 19.54], [-1.36, 0.17, 7.14], [-2.71, 0.02, 8.48], [-1.35, 3.78, 9.36], [-2.71, 1.4, 9.73], [-1.35, 2.44, 10.9], [-2.71, 3.53, 11.9], [-1.35, 1.07, 12.23], [-2.71, 0.0, 13.32], [-1.35, 3.81, 14.38], [-2.71, 1.38, 14.78], [-1.27, 2.48, 15.74], [-2.7, 3.55, 16.87], [-1.35, 1.24, 17.38], [-2.69, 4.9, 18.13], [-1.35, 4.67, 19.6], [-12.18, 0.17, 7.14], [-0.0, 0.02, 8.48], [-12.18, 3.78, 9.36], [-13.53, 1.4, 9.73], [-12.18, 2.44, 10.9], [-0.0, 3.53, 11.9], [-12.18, 1.07, 12.23], [0.0, 0.0, 13.32], [-12.18, 3.81, 14.37], [0.0, 1.33, 14.73], [-12.22, 2.47, 15.73], [0.01, 3.61, 16.89], [-12.19, 1.23, 17.38], [-0.01, 4.93, 18.15], [-12.15, 4.69, 19.54], [-1.52, 1.97, 31.29], [-3.78, 4.42, 30.74], [-1.52, 4.43, 28.8], [-3.78, 1.97, 28.07], [-1.51, 4.43, 25.34], [-3.81, 1.98, 24.69], [-1.54, 1.97, 22.87], [-3.66, 4.42, 21.82], [-6.03, 1.97, 31.29], [-8.29, 4.42, 30.74], [-6.03, 4.43, 28.8], [-8.29, 1.97, 28.07], [-6.07, 4.43, 25.28], [-8.31, 1.98, 24.56], [-5.99, 1.97, 22.76], [-8.22, 4.43, 21.56], [-10.54, 1.97, 31.29], [-12.8, 4.42, 30.74], [-10.54, 4.43, 28.8], [-12.8, 1.97, 28.07], [-10.53, 4.43, 25.25], [-12.77, 1.98, 24.64], [-10.59, 1.97, 22.7], [-13.03, 4.43, 21.68]], "largest_force_eV_per_A": 0.151}, "run_times": ["structure search with the learned potential PET-MAD and D3 (99 atoms): 220 s on 16 vCPUs (AMD EPYC).", "r²SCAN+rVV10 relaxation of a slab in our DFT code, 3 runs (75 to 99 atoms): 205 to 978 s each on 16 vCPUs (AMD EPYC, Intel Xeon).", "r²SCAN+rVV10 single point of a slab in our DFT code, 2 runs (75 to 99 atoms): 106 to 299 s each on 16 vCPUs (AMD EPYC, Intel Xeon).", "r²SCAN+rVV10 relaxation of a slab in our DFT code (24 atoms): 50 s on 16 vCPUs (Intel Xeon).", "r²SCAN+rVV10 single point of a slab in our DFT code (24 atoms): 110 s on 16 vCPUs (Intel Xeon)."]}